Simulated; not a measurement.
{"material": "amorphous Hf₅₇Al₄₃ oxynitride with 22% N", "nominal_atomic_percent": {"Al": 16.49, "Hf": 21.85, "N": 13.56, "O": 48.09}, "how_its_cells_were_made": "The learned potential PET-MAD-S 1.6 cooled 6 melts of about 100 atoms (starting temperature 4000 to 4500 K) at 88 to 99 K/ps, with its pressure corrected to DFT's, to 45% of their starting temperature, and then to 300 K in a few ps. VASP, in r²SCAN+rVV10 without spin, then relaxed each glass's atoms and volume at 0 K. Springs kept the hot anions from pairing. So fast a quench leaves more disorder than a real glass has, and the composition may really crystallise or unmix.", "cell": "Number 6 of 6. One cell's values scatter about the glass's.", "atoms_in_the_cell": {"Al": 17, "Hf": 21, "N": 13, "O": 48}, "structure": {"method": "A learned potential's quench, last relaxed in r²SCAN+rVV10 by our DFT code.", "cubic_cell_side_angstrom": 10.421, "positions_angstrom": {"Al": [[7.06, 0.0, 7.78], [4.82, 1.52, 6.31], [2.18, 0.27, 0.15], [8.35, 5.18, 2.41], [6.82, 3.16, 8.29], [0.8, 3.43, 6.07], [5.33, 4.04, 6.19], [1.79, 8.04, 1.94], [0.76, 3.58, 2.69], [9.74, 0.05, 10.34], [6.77, 1.07, 0.36], [1.7, 4.03, 9.95], [2.68, 2.53, 7.72], [7.19, 6.61, 4.46], [9.16, 3.27, 0.03], [4.3, 0.35, 2.31], [3.13, 2.58, 4.08]], "Hf": [[3.9, 7.98, 10.08], [4.36, 2.88, 0.48], [9.7, 1.19, 7.51], [0.41, 6.24, 4.56], [5.75, 7.02, 7.57], [1.14, 10.32, 3.56], [8.64, 5.34, 7.56], [9.02, 8.36, 2.46], [9.24, 8.6, 7.08], [6.46, 5.68, 0.26], [3.39, 5.57, 2.08], [8.52, 3.49, 4.96], [5.87, 8.21, 2.3], [5.85, 3.1, 3.16], [7.79, 8.58, 9.87], [2.71, 6.0, 7.36], [2.44, 9.52, 7.19], [0.53, 7.2, 9.6], [3.76, 7.85, 4.88], [7.18, 10.35, 4.6], [9.05, 1.62, 2.61]], "N": [[7.53, 6.87, 1.52], [4.1, 8.19, 6.91], [9.05, 7.02, 8.65], [9.39, 10.22, 3.41], [9.83, 8.62, 0.5], [9.41, 3.75, 3.1], [7.44, 1.91, 3.99], [8.93, 9.98, 8.75], [5.65, 1.61, 1.81], [8.64, 1.51, 0.58], [4.75, 2.78, 4.94], [10.0, 4.85, 5.97], [2.2, 7.14, 0.47]], "O": [[3.05, 0.91, 3.57], [0.48, 10.04, 6.97], [7.42, 6.52, 6.22], [10.15, 7.66, 5.67], [7.31, 9.47, 1.38], [3.11, 7.48, 2.97], [4.84, 6.75, 1.16], [2.85, 2.76, 9.39], [3.64, 3.54, 2.7], [6.69, 5.12, 8.63], [5.26, 9.76, 3.63], [0.55, 8.06, 3.17], [8.42, 10.24, 6.17], [0.4, 3.65, 0.65], [3.09, 4.58, 0.43], [1.21, 5.34, 8.86], [7.43, 8.38, 3.94], [1.77, 9.79, 1.72], [7.09, 8.61, 7.63], [9.82, 2.15, 5.66], [3.22, 1.04, 6.92], [6.42, 10.3, 9.49], [2.92, 9.65, 9.31], [4.47, 9.28, 1.21], [4.04, 6.32, 8.81], [5.95, 0.24, 6.28], [0.68, 1.73, 2.63], [4.7, 5.62, 6.39], [1.5, 7.76, 7.97], [6.03, 7.51, 9.61], [0.75, 0.85, 9.82], [2.52, 4.04, 6.79], [8.09, 4.44, 0.8], [7.66, 1.68, 7.77], [5.07, 2.85, 7.52], [1.44, 5.28, 2.8], [2.3, 6.48, 5.39], [5.48, 4.41, 1.51], [0.9, 2.42, 7.58], [8.87, 3.64, 8.73], [2.33, 9.33, 5.08], [3.33, 1.24, 0.97], [7.07, 4.8, 3.79], [8.97, 6.44, 3.58], [7.14, 3.93, 6.47], [1.57, 3.24, 4.48], [5.44, 6.93, 3.99], [6.12, 2.63, 9.88]]}}, "density": {"method": "The volume that VASP's r²SCAN+rVV10 gave after the learned potential's quench.", "known_error": "It was 4% from the measured density (root mean square) in 45 oxide glasses and dense films.", "g_per_cm3": 7.57}, "thermal_conductivity": {"method": "Calculated by the harmonic theory of Allen and Feldman, in r²SCAN+rVV10 without spin, by our plane-wave PAW DFT code. That relaxed the cell's atoms again at its volume, to 0.003 eV/Å, and found its force constants by perturbation theory, at 500 eV and Γ. They were interpolated to 4×4×4 wavevectors, with the long-ranged forces of the Born charges. A mode's diffusivity sums its couplings to the others by the heat flux, and we gave that sum's delta function a Gaussian's standard deviation of 1.3 meV, which is four spacings of the lower half of the modes. The modes have Bose–Einstein statistics, and the structure is frozen at every temperature. Anharmonicity, the long free paths of sound waves, any electrons' heat and a film's interfaces are left out.", "known_error": "It usually reads low, and it failed its check on films. For about 55 bulk oxide glasses at room temperature, it gave a median 0.8 of the measured value, and 0.65 to 1.1 for eight in ten. About a quarter of those were measured as diffusivities, which we multiplied by our own heat capacities. For 19 oxide and nitride films the median was 0.8 too, but that range was 0.5 to 1.6, and it predicted the changes between one laboratory's films no better than assuming none. In–Zn and In–Ga–Zn oxides read 0.45 to 0.75, and no oxide of Hf or Zr could be checked. Other temperatures are nearly unchecked, and the cold values can be much lower still, as Si₃N₄'s was at 100 K.", "at_300_k_w_per_m_k": 0.891, "along_x_y_and_z_at_300_k_w_per_m_k": [0.919, 0.887, 0.866], "by_temperature_w_per_m_k": {"100 K": 0.372, "150 K": 0.553, "200 K": 0.699, "250 K": 0.809, "300 K": 0.891, "400 K": 0.996, "500 K": 1.06, "600 K": 1.09}}, "dielectric_response": {"method": "Perturbation theory in r²SCAN+rVV10 by our DFT code, on a shifted 2×2×2 mesh, with the ions' part from the harmonic modes at Γ. One soft mode can dominate that part in a cell.", "known_error": "These weren't themselves checked against measurements. In 356 oxide cells both constants were a median 2% above those of a method in VASP, whose static constant erred by about 25% against measured oxides. That one was 1.6 to 1.8 times too high for five of nine films with much La or Zr, and only 0.4 to 0.6 of the four highest measured constants, those of Nb₂O₅, SrTa₂O₆, LaLuO₃ and a bismuth borate.", "electronic_dielectric_constant": 4.46, "static_dielectric_constant": 18.9, "mean_born_charges_e": {"Al": 2.96, "Hf": 4.76, "N": -2.9, "O": -2.34}}, "run_times": ["r²SCAN+rVV10 relaxation, perturbation theory with a field and Allen–Feldman sums in our DFT code (99 atoms): 564 s on 16 vCPUs (AMD EPYC)."]}